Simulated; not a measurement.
{"material": "WC on AlN(10-10)", "family": "contacts to nitride semiconductors", "design": {"semiconductor": "AlN", "face": "(10-10)", "contact": "WC"}, "name": "WC on AlN(10-10)", "semiconductor": "AlN", "semiconductor_face": "(10-10)", "contact": "WC", "contact_structure": "WC type", "contact_space_group": "P-6m2", "spin": "none, so any magnetic order is left out", "terminating_element": null, "segregated_element": null, "method": "Periodic cells of alternating semiconductor and contact, each with two interfaces and its own orientation of the contact, which takes the strain. The learned potential PET-MAD chose each cell's endings and arrangement. Our DFT code then relaxed all but the semiconductor's middle in r²SCAN (PAW, 480 eV). A barrier joins r²SCAN's Fermi level to the bulk's HSE06 band edges through the electrostatic potential in that middle, with spin–orbit coupling in the valence edge. It and the interface energy are means of the cell's two interfaces. The interface energy is against the bulk semiconductor and the strained contact, whose strain energy is the learned potential's, at the chemical potentials given, which are in the middle of any range that is left free, and against the pure element for any added atoms. That with no reservoir has each cell at the potentials that favour it least, of those that the two crystals allow. A relaxation has settled once its forces are under 0.12 eV/Å and the next step promises under 0.03 eV, or once they are under 0.35 eV/Å and two steps have gained under 0.03 eV.", "check_against_measurements": {"summary": "This method failed its comparison with measurements on such contacts. Against published electron barriers of 13 contacts on GaN and AlN, it was 1.16 eV off (root mean square), though studies of n-type and p-type layers differ by more than that among themselves. Within one study, the difference between two contacts was 1.00 eV off, which is worse than the 0.42 eV of predicting none. AlGaN₂, BN, most compounds and interface energies are unchecked. That comparison came before the search was made to favour stoichiometric faces, and a rerun of most of its cases was still worse than predicting none. The calculated gaps of GaN and AlN are 3.15 and 5.61 eV, against a measured 3.43 (Liu et al., MRS Proceedings) and 6.02 (Physical Review B 82, 075208, 2010). So these values are this method's, and aren't known to be a real contact's.", "properties": {}}, "notes": ["every interface is clean and at 0 K; the search lets the outer 3 to 4 Å of each crystal mix, which for a reactive metal can take up most or all of the contact, as that may be only 11 Å thick", "the search is short and can miss the lowest arrangement, and the barriers have no image lowering or band bending", "the k-mesh is shifted to leave out the zone's centre, so states at a band's very edge aren't sampled; a negative barrier means that the Fermi level lies in the band, and its size is rough", "VASP supplied the band edges' small steps from the k-mesh to the true extrema, and the spin–orbit shift", "in choosing the cells, any more or less N than a stoichiometric face has was priced at whichever end of the semiconductor's range of chemical potentials favours it least"], "electron_barrier_eV": 2.76, "hole_barrier_eV": 2.84, "hse06_band_gap_eV": 5.61, "interface_energy_J_per_m2": 3.75, "interface_energy_with_no_reservoir_J_per_m2": 3.87, "values_are": "means over the cells", "cells_without_a_result": 0, "barrier_standard_error_eV": 0.14, "barrier_standard_error_is": "from the 0.27 eV by which such a contact's cells usually scatter", "chemical_potentials_against_the_elements_eV": {"Al": -1.63, "N": -1.63, "W": -0.23, "C": -0.23}, "cells": [{"contact_face": "(0001)", "contact_strains_percent": [6.6, -1.4], "area_angstrom2": 30.9, "formula": "C16Al36N36W20", "electron_barrier_eV": 2.97, "hole_barrier_eV": 2.64, "interface_energy_J_per_m2": 3.34, "k_mesh": [6, 6, 1], "largest_force_eV_per_angstrom": 0.096, "relaxation_settled": true, "thickest_mixed_layer_angstrom": 0.0, "contact_atoms": 36, "contact_atoms_over_3.6_angstrom_from_the_semiconductors": 28, "structure_from_the_learned_potential": {"lattice_angstrom": [[3.106, 4.974, 0.0], [-3.106, 4.974, 0.0], [0.003, 0.006, 37.88]], "species": ["W", "W", "W", "W", "C", "C", "C", "C", "W", "W", "W", "W", "Al", "Al", "N", "N", "N", "N", "Al", "Al", "Al", "Al", "N", "N", "N", "N", "Al", "Al", "Al", "N", "Al", "N", "Al", "N", "Al", "N", "Al", "N", "Al", "N", "Al", "N", "Al", "N", "Al", "N", "Al", "N", "Al", "N", "Al", "N", "Al", "N", "Al", "N", "Al", "N", "Al", "N", "Al", "N", "Al", "N", "Al", "N", "Al", "N", "Al", "Al", "N", "N", "N", "N", "Al", "Al", "Al", "Al", "N", "N", "N", "N", "Al", "Al", "W", "W", "W", "W", "C", "C", "C", "C", "W", "W", "W", "W", "C", "C", "C", "C", "W", "W", "W", "W", "C", "C", "C", "C"], "cartesian_positions_angstrom": [[-0.001, 3.119, -16.109], [-0.001, 8.093, -16.109], [1.552, 5.602, -16.103], [-1.554, 5.602, -16.103], [-0.002, 6.44, -14.712], [-0.002, 1.467, -14.712], [-1.554, 3.905, -14.671], [1.552, 3.905, -14.671], [-1.55, 5.636, -13.389], [1.555, 5.636, -13.389], [0.002, 8.068, -13.227], [0.002, 3.094, -13.227], [-0.0, 9.928, -11.172], [-0.0, 4.954, -11.172], [-0.001, 8.073, -11.12], [-0.001, 3.1, -11.12], [1.552, 5.59, -10.342], [-1.554, 5.59, -10.342], [-1.554, 7.471, -10.308], [1.552, 7.471, -10.308], [1.552, 4.971, -8.5], [-1.553, 4.971, -8.5], [1.552, 3.081, -8.518], [-1.554, 3.081, -8.518], [-0.001, 5.572, -7.634], [-0.001, 0.598, -7.634], [-0.001, 2.498, -7.614], [-0.001, 7.472, -7.614], [0.0, 4.986, -5.818], [-0.0, 3.089, -5.833], [0.0, 0.013, -5.818], [-0.0, 8.062, -5.833], [-1.553, 2.501, -4.931], [1.553, 5.576, -4.931], [1.553, 2.501, -4.931], [-1.553, 5.576, -4.931], [1.553, 4.988, -3.138], [1.553, 3.089, -3.138], [-1.553, 4.988, -3.138], [-1.553, 3.089, -3.138], [0.0, 2.501, -2.242], [0.0, 0.602, -2.242], [0.0, 7.475, -2.242], [0.0, 5.576, -2.242], [0.0, 0.014, -0.448], [0.0, 8.062, -0.448], [0.0, 4.988, -0.448], [0.0, 3.089, -0.448], [1.553, 2.501, 0.448], [-1.553, 5.576, 0.448], [-1.553, 2.501, 0.448], [1.553, 5.576, 0.448], [-1.553, 4.988, 2.242], [-1.553, 3.089, 2.242], [1.553, 4.988, 2.242], [1.553, 3.089, 2.242], [0.0, 7.475, 3.138], [0.0, 5.576, 3.138], [0.0, 2.501, 3.138], [0.0, 0.602, 3.138], [0.0, 4.988, 4.931], [0.0, 3.089, 4.931], [0.0, 0.014, 4.931], [0.0, 8.062, 4.931], [-1.553, 2.501, 5.818], [1.553, 5.576, 5.832], [1.553, 2.501, 5.818], [-1.553, 5.576, 5.832], [-1.552, 4.987, 7.614], [1.553, 4.987, 7.614], [1.554, 3.087, 7.634], [-1.552, 3.087, 7.634], [0.0, 0.596, 8.518], [0.0, 5.57, 8.518], [0.001, 2.487, 8.501], [0.001, 7.46, 8.501], [0.0, 9.961, 10.31], [0.0, 4.987, 10.31], [0.002, 3.105, 10.34], [0.002, 8.078, 10.34], [1.553, 5.592, 11.121], [-1.553, 5.592, 11.121], [-1.551, 7.448, 11.176], [1.555, 7.448, 11.176], [-1.552, 5.585, 13.228], [1.554, 5.585, 13.228], [0.003, 3.156, 13.395], [0.003, 8.129, 13.395], [0.0, 6.396, 14.675], [0.0, 1.423, 14.675], [-1.554, 3.959, 14.718], [1.552, 3.959, 14.718], [0.001, 8.095, 16.109], [0.001, 3.121, 16.109], [-1.552, 5.612, 16.114], [1.554, 5.612, 16.114], [-1.554, 3.942, 17.53], [-0.0, 1.456, 17.53], [-0.0, 6.43, 17.53], [1.552, 3.942, 17.53], [0.002, 8.098, 18.95], [1.554, 5.611, 18.937], [-1.552, 5.611, 18.937], [0.002, 3.124, 18.95], [-1.553, 3.943, 20.355], [-0.001, 1.455, 20.355], [-0.001, 6.429, 20.355], [1.553, 3.943, 20.355]]}, "structure_relaxed_in_r2scan": {"lattice_angstrom": [[3.106, 4.974, 0.0], [-3.106, 4.974, 0.0], [0.001, 0.001, 37.91]], "species": ["W", "W", "W", "W", "C", "C", "C", "C", "W", "W", "W", "W", "Al", "Al", "N", "N", "N", "N", "Al", "Al", "Al", "Al", "N", "N", "N", "N", "Al", "Al", "Al", "N", "Al", "N", "Al", "N", "Al", "N", "Al", "N", "Al", "N", "Al", "N", "Al", "N", "Al", "N", "Al", "N", "Al", "N", "Al", "N", "Al", "N", "Al", "N", "Al", "N", "Al", "N", "Al", "N", "Al", "N", "Al", "N", "Al", "N", "Al", "Al", "N", "N", "N", "N", "Al", "Al", "Al", "Al", "N", "N", "N", "N", "Al", "Al", "W", "W", "W", "W", "C", "C", "C", "C", "W", "W", "W", "W", "C", "C", "C", "C", "W", "W", "W", "W", "C", "C", "C", "C"], "cartesian_positions_angstrom": [[-0.0, 3.133, -16.138], [-0.0, 8.107, -16.138], [1.553, 5.621, -16.151], [-1.553, 5.621, -16.151], [-0.0, 6.448, -14.745], [-0.0, 1.475, -14.745], [-1.553, 3.926, -14.71], [1.553, 3.926, -14.71], [-1.553, 5.633, -13.422], [1.553, 5.633, -13.422], [-0.0, 8.098, -13.274], [-0.0, 3.125, -13.274], [-0.0, 9.944, -11.176], [-0.0, 4.97, -11.176], [-0.0, 8.089, -11.127], [-0.0, 3.115, -11.127], [1.553, 5.602, -10.312], [-1.553, 5.602, -10.312], [-1.553, 7.483, -10.325], [1.553, 7.483, -10.325], [1.553, 4.979, -8.512], [-1.553, 4.979, -8.512], [1.553, 3.089, -8.509], [-1.553, 3.089, -8.509], [-0.0, 5.575, -7.624], [-0.0, 0.602, -7.624], [-0.0, 2.503, -7.624], [-0.0, 7.476, -7.624], [-0.0, 4.986, -5.829], [-0.0, 3.088, -5.824], [-0.0, 0.013, -5.829], [-0.0, 8.062, -5.824], [-1.553, 2.501, -4.931], [1.553, 5.576, -4.931], [1.553, 2.501, -4.931], [-1.553, 5.576, -4.931], [1.553, 4.988, -3.138], [1.553, 3.089, -3.138], [-1.553, 4.988, -3.138], [-1.553, 3.089, -3.138], [0.0, 2.501, -2.242], [0.0, 0.602, -2.242], [0.0, 7.475, -2.242], [0.0, 5.576, -2.242], [0.0, 0.014, -0.448], [0.0, 8.062, -0.448], [0.0, 4.988, -0.448], [0.0, 3.089, -0.448], [1.553, 2.501, 0.448], [-1.553, 5.576, 0.448], [-1.553, 2.501, 0.448], [1.553, 5.576, 0.448], [-1.553, 4.988, 2.242], [-1.553, 3.089, 2.242], [1.553, 4.988, 2.242], [1.553, 3.089, 2.242], [0.0, 7.475, 3.138], [0.0, 5.576, 3.138], [0.0, 2.501, 3.138], [0.0, 0.602, 3.138], [0.0, 4.988, 4.931], [0.0, 3.089, 4.931], [0.0, 0.014, 4.931], [0.0, 8.062, 4.931], [-1.553, 2.499, 5.828], [1.553, 5.575, 5.824], [1.553, 2.499, 5.828], [-1.553, 5.575, 5.824], [-1.553, 4.99, 7.624], [1.553, 4.99, 7.624], [1.553, 3.089, 7.623], [-1.553, 3.089, 7.623], [0.0, 0.603, 8.508], [0.0, 5.576, 8.508], [0.0, 2.493, 8.511], [0.0, 7.466, 8.511], [0.0, 9.971, 10.324], [0.0, 4.998, 10.324], [0.0, 3.116, 10.311], [0.0, 8.09, 10.311], [1.553, 5.603, 11.125], [-1.553, 5.603, 11.125], [-1.553, 7.458, 11.174], [1.553, 7.458, 11.174], [-1.552, 5.613, 13.272], [1.553, 5.613, 13.272], [0.0, 3.148, 13.42], [0.0, 8.121, 13.42], [0.0, 6.414, 14.708], [0.0, 1.441, 14.708], [-1.553, 3.963, 14.742], [1.553, 3.963, 14.742], [0.0, 8.108, 16.148], [0.0, 3.135, 16.148], [-1.553, 5.621, 16.135], [1.553, 5.621, 16.135], [-1.553, 3.947, 17.548], [0.0, 1.46, 17.542], [0.0, 6.433, 17.542], [1.553, 3.947, 17.548], [0.0, 8.107, 18.958], [1.553, 5.62, 18.95], [-1.553, 5.62, 18.95], [0.0, 3.133, 18.958], [-1.553, 3.946, 20.366], [0.0, 1.46, 20.36], [0.0, 6.434, 20.36], [1.553, 3.946, 20.366]]}}, {"contact_face": "(0001)", "contact_strains_percent": [6.6, -1.4], "area_angstrom2": 30.9, "formula": "C16Al36N36W20", "electron_barrier_eV": 2.76, "hole_barrier_eV": 2.85, "interface_energy_J_per_m2": 3.39, "k_mesh": [6, 6, 1], "largest_force_eV_per_angstrom": 0.092, "relaxation_settled": true, "thickest_mixed_layer_angstrom": 0.0, "contact_atoms": 36, "contact_atoms_over_3.6_angstrom_from_the_semiconductors": 24, "structure_from_the_learned_potential": {"lattice_angstrom": [[3.106, 4.974, 0.0], [-3.106, 4.974, 0.0], [1.553, -2.477, 37.875]], "species": ["W", "W", "W", "W", "C", "C", "C", "C", "W", "W", "W", "W", "Al", "Al", "N", "N", "N", "N", "Al", "Al", "Al", "Al", "N", "N", "N", "N", "Al", "Al", "Al", "N", "Al", "N", "Al", "N", "Al", "N", "Al", "N", "Al", "N", "Al", "N", "Al", "N", "Al", "N", "Al", "N", "Al", "N", "Al", "N", "Al", "N", "Al", "N", "Al", "N", "Al", "N", "Al", "N", "Al", "N", "Al", "N", "Al", "N", "Al", "Al", "N", "N", "N", "N", "Al", "Al", "Al", "Al", "N", "N", "N", "N", "Al", "Al", "W", "W", "W", "W", "C", "C", "C", "C", "W", "W", "W", "W", "C", "C", "C", "C", "W", "W", "W", "W", "C", "C", "C", "C"], "cartesian_positions_angstrom": [[0.002, 3.162, -16.108], [0.002, 8.135, -16.108], [1.555, 5.647, -16.101], [-1.551, 5.647, -16.101], [0.001, 4.809, -14.697], [0.001, 9.783, -14.697], [1.557, 7.346, -14.688], [-1.549, 7.346, -14.688], [1.554, 5.648, -13.374], [-1.552, 5.648, -13.374], [0.001, 8.103, -13.232], [0.001, 3.129, -13.232], [-0.001, 4.945, -11.158], [-0.001, 9.918, -11.158], [-0.001, 8.066, -11.123], [-0.001, 3.093, -11.123], [-1.554, 5.587, -10.344], [1.552, 5.587, -10.344], [-1.554, 7.468, -10.311], [1.552, 7.468, -10.311], [1.553, 4.969, -8.498], [-1.553, 4.969, -8.498], [1.552, 3.08, -8.519], [-1.554, 3.08, -8.519], [-0.001, 0.598, -7.635], [-0.001, 5.571, -7.635], [-0.001, 2.498, -7.615], [-0.001, 7.472, -7.614], [0.0, 4.986, -5.817], [-0.0, 3.088, -5.834], [0.0, 0.013, -5.817], [-0.0, 8.062, -5.834], [-1.553, 2.501, -4.931], [1.553, 5.576, -4.931], [1.553, 2.501, -4.931], [-1.553, 5.576, -4.931], [1.553, 4.988, -3.138], [1.553, 3.089, -3.138], [-1.553, 4.988, -3.138], [-1.553, 3.089, -3.138], [0.0, 2.501, -2.242], [0.0, 0.602, -2.242], [0.0, 7.475, -2.242], [0.0, 5.576, -2.242], [0.0, 0.014, -0.448], [0.0, 8.062, -0.448], [0.0, 4.988, -0.448], [0.0, 3.089, -0.448], [1.553, 2.501, 0.448], [-1.553, 5.576, 0.448], [-1.553, 2.501, 0.448], [1.553, 5.576, 0.448], [-1.553, 4.988, 2.242], [-1.553, 3.089, 2.242], [1.553, 4.988, 2.242], [1.553, 3.089, 2.242], [0.0, 7.475, 3.138], [0.0, 5.576, 3.138], [0.0, 2.501, 3.138], [0.0, 0.602, 3.138], [0.0, 4.988, 4.931], [0.0, 3.089, 4.931], [0.0, 0.014, 4.931], [0.0, 8.062, 4.931], [-1.553, 2.5, 5.817], [1.553, 5.576, 5.834], [1.553, 2.5, 5.817], [-1.553, 5.576, 5.834], [-1.553, 4.987, 7.615], [1.553, 4.987, 7.615], [-1.552, 3.086, 7.634], [1.554, 3.086, 7.634], [0.0, 5.569, 8.519], [0.0, 0.596, 8.519], [0.001, 2.485, 8.498], [0.001, 7.459, 8.498], [0.001, 4.985, 10.313], [0.001, 9.958, 10.313], [0.001, 3.102, 10.342], [0.001, 8.076, 10.342], [-1.553, 5.585, 11.125], [1.553, 5.585, 11.125], [-1.553, 7.439, 11.16], [1.553, 7.439, 11.16], [-1.55, 5.619, 13.234], [1.556, 5.619, 13.234], [0.0, 3.167, 13.379], [0.0, 8.141, 13.379], [0.004, 4.866, 14.693], [0.004, 9.84, 14.693], [-1.552, 7.304, 14.701], [1.554, 7.304, 14.701], [0.002, 3.167, 16.106], [0.002, 8.141, 16.106], [-1.551, 5.656, 16.112], [1.555, 5.656, 16.112], [1.555, 7.324, 17.528], [0.002, 4.834, 17.529], [0.002, 9.808, 17.529], [-1.551, 7.324, 17.528], [1.555, 5.655, 18.94], [0.002, 3.169, 18.94], [0.002, 8.143, 18.94], [-1.551, 5.655, 18.94], [1.555, 7.325, 20.352], [0.002, 4.835, 20.35], [0.002, 9.808, 20.35], [-1.551, 7.325, 20.352]]}, "structure_relaxed_in_r2scan": {"lattice_angstrom": [[3.106, 4.974, 0.0], [-3.106, 4.974, 0.0], [1.553, -2.483, 37.917]], "species": ["W", "W", "W", "W", "C", "C", "C", "C", "W", "W", "W", "W", "Al", "Al", "N", "N", "N", "N", "Al", "Al", "Al", "Al", "N", "N", "N", "N", "Al", "Al", "Al", "N", "Al", "N", "Al", "N", "Al", "N", "Al", "N", "Al", "N", "Al", "N", "Al", "N", "Al", "N", "Al", "N", "Al", "N", "Al", "N", "Al", "N", "Al", "N", "Al", "N", "Al", "N", "Al", "N", "Al", "N", "Al", "N", "Al", "N", "Al", "Al", "N", "N", "N", "N", "Al", "Al", "Al", "Al", "N", "N", "N", "N", "Al", "Al", "W", "W", "W", "W", "C", "C", "C", "C", "W", "W", "W", "W", "C", "C", "C", "C", "W", "W", "W", "W", "C", "C", "C", "C"], "cartesian_positions_angstrom": [[0.0, 3.168, -16.143], [0.0, 8.141, -16.143], [1.553, 5.651, -16.151], [-1.553, 5.651, -16.151], [-0.0, 4.818, -14.722], [-0.0, 9.792, -14.722], [1.553, 7.362, -14.737], [-1.553, 7.362, -14.737], [1.553, 5.682, -13.42], [-1.553, 5.682, -13.42], [0.0, 8.068, -13.275], [0.0, 3.094, -13.275], [0.0, 4.972, -11.16], [0.0, 9.946, -11.16], [0.0, 8.093, -11.134], [0.0, 3.119, -11.134], [-1.553, 5.602, -10.312], [1.553, 5.602, -10.312], [-1.553, 7.486, -10.331], [1.553, 7.486, -10.331], [1.553, 4.977, -8.506], [-1.553, 4.977, -8.506], [1.553, 3.088, -8.515], [-1.553, 3.088, -8.515], [0.0, 0.601, -7.625], [0.0, 5.575, -7.625], [0.0, 2.502, -7.624], [0.0, 7.476, -7.624], [-0.0, 4.986, -5.825], [-0.0, 3.088, -5.828], [-0.0, 0.012, -5.825], [-0.0, 8.062, -5.828], [-1.553, 2.501, -4.931], [1.553, 5.576, -4.931], [1.553, 2.501, -4.931], [-1.553, 5.576, -4.931], [1.553, 4.988, -3.138], [1.553, 3.089, -3.138], [-1.553, 4.988, -3.138], [-1.553, 3.089, -3.138], [0.0, 2.501, -2.242], [0.0, 0.602, -2.242], [0.0, 7.475, -2.242], [0.0, 5.576, -2.242], [0.0, 0.014, -0.448], [0.0, 8.062, -0.448], [0.0, 4.988, -0.448], [0.0, 3.089, -0.448], [1.553, 2.501, 0.448], [-1.553, 5.576, 0.448], [-1.553, 2.501, 0.448], [1.553, 5.576, 0.448], [-1.553, 4.988, 2.242], [-1.553, 3.089, 2.242], [1.553, 4.988, 2.242], [1.553, 3.089, 2.242], [0.0, 7.475, 3.138], [0.0, 5.576, 3.138], [0.0, 2.501, 3.138], [0.0, 0.602, 3.138], [0.0, 4.988, 4.931], [0.0, 3.089, 4.931], [0.0, 0.014, 4.931], [0.0, 8.062, 4.931], [-1.553, 2.5, 5.825], [1.553, 5.576, 5.828], [1.553, 2.5, 5.825], [-1.553, 5.576, 5.828], [-1.553, 4.991, 7.624], [1.553, 4.991, 7.624], [-1.553, 3.09, 7.625], [1.553, 3.09, 7.625], [0.0, 5.577, 8.514], [0.0, 0.603, 8.514], [0.0, 2.493, 8.505], [0.0, 7.467, 8.505], [0.0, 5.003, 10.33], [0.0, 9.977, 10.33], [0.0, 3.119, 10.311], [0.0, 8.093, 10.311], [-1.553, 5.61, 11.133], [1.553, 5.61, 11.133], [-1.553, 7.463, 11.159], [1.553, 7.463, 11.159], [-1.553, 5.586, 13.274], [1.553, 5.586, 13.274], [0.0, 3.2, 13.418], [0.0, 8.173, 13.418], [0.0, 4.88, 14.735], [0.0, 9.853, 14.735], [-1.553, 7.309, 14.72], [1.553, 7.309, 14.72], [0.0, 3.168, 16.15], [0.0, 8.141, 16.15], [-1.553, 5.658, 16.142], [1.553, 5.659, 16.142], [1.553, 7.33, 17.549], [0.0, 4.848, 17.55], [0.0, 9.821, 17.55], [-1.553, 7.33, 17.549], [1.553, 5.656, 18.958], [0.0, 3.173, 18.958], [0.0, 8.146, 18.958], [-1.552, 5.656, 18.958], [1.553, 7.33, 20.366], [0.0, 4.848, 20.366], [0.0, 9.821, 20.366], [-1.552, 7.33, 20.366]]}}, {"contact_face": "(11-21)", "contact_strains_percent": [-1.4, -2.6], "area_angstrom2": 30.9, "formula": "C18Al36N36W18", "electron_barrier_eV": 2.72, "hole_barrier_eV": 2.89, "interface_energy_J_per_m2": 4.1, "k_mesh": [6, 4, 1], "largest_force_eV_per_angstrom": 0.029, "relaxation_settled": true, "thickest_mixed_layer_angstrom": 0.0, "contact_atoms": 36, "contact_atoms_over_3.6_angstrom_from_the_semiconductors": 24, "structure_from_the_learned_potential": {"lattice_angstrom": [[0.0, 4.974, 0.0], [-6.212, 0.0, 0.0], [1.81, 0.002, 37.0]], "species": ["C", "C", "W", "W", "C", "C", "W", "W", "C", "C", "W", "N", "Al", "Al", "N", "N", "Al", "N", "Al", "Al", "N", "Al", "N", "N", "N", "Al", "Al", "Al", "N", "Al", "N", "Al", "N", "Al", "N", "Al", "N", "Al", "N", "Al", "N", "Al", "N", "Al", "N", "Al", "N", "Al", "N", "Al", "N", "Al", "N", "Al", "N", "Al", "N", "Al", "N", "Al", "N", "Al", "N", "Al", "N", "Al", "N", "Al", "Al", "N", "N", "N", "Al", "N", "Al", "Al", "N", "Al", "N", "N", "Al", "Al", "N", "W", "C", "C", "W", "W", "C", "C", "W", "W", "C", "C", "W", "W", "C", "C", "W", "W", "C", "C", "W", "W", "C", "C", "W", "W"], "cartesian_positions_angstrom": [[-1.943, 0.997, -15.878], [-5.078, 3.492, -15.844], [-3.199, 2.659, -15.254], [-0.082, 0.169, -15.16], [-4.426, 1.03, -14.63], [-1.284, 3.471, -14.495], [-2.598, 0.181, -13.92], [-5.622, 2.602, -13.778], [-3.792, 3.496, -13.384], [-0.648, 0.956, -13.226], [-2.07, 2.561, -12.705], [-0.099, 3.123, -11.45], [-0.097, 0.087, -11.43], [-3.094, 4.961, -11.198], [-2.989, 3.076, -10.957], [-4.722, 0.587, -10.452], [-4.69, 2.494, -10.43], [-1.534, 0.599, -10.277], [-1.464, 2.474, -10.119], [-4.689, 4.984, -8.583], [-4.695, 3.075, -8.604], [-1.546, 4.981, -8.478], [-1.513, 3.096, -8.416], [-3.135, 0.596, -7.66], [-6.198, 0.601, -7.623], [-3.134, 2.5, -7.637], [-6.177, 2.493, -7.578], [0.006, 0.013, -5.817], [0.01, 3.091, -5.815], [-3.114, 0.015, -5.836], [-3.115, 3.086, -5.85], [-1.553, 2.501, -4.931], [-1.553, 0.602, -4.931], [-4.659, 2.501, -4.931], [-4.659, 0.602, -4.931], [-4.659, 0.014, -3.138], [-4.659, 3.089, -3.138], [-1.553, 0.014, -3.138], [-1.553, 3.089, -3.138], [0.0, 2.501, -2.242], [0.0, 0.602, -2.242], [-3.106, 2.501, -2.242], [-3.106, 0.602, -2.242], [-3.106, 0.014, -0.448], [-3.106, 3.089, -0.448], [0.0, 0.014, -0.448], [0.0, 3.089, -0.448], [-4.659, 2.501, 0.448], [-4.659, 0.602, 0.448], [-1.553, 2.501, 0.448], [-1.553, 0.602, 0.448], [-1.553, 0.014, 2.242], [-1.553, 3.089, 2.242], [-4.659, 0.014, 2.242], [-4.659, 3.089, 2.242], [-3.106, 2.501, 3.138], [-3.106, 0.602, 3.138], [0.0, 2.501, 3.138], [0.0, 0.602, 3.138], [0.0, 0.014, 4.931], [0.0, 3.089, 4.931], [-3.106, 0.014, 4.931], [-3.106, 3.089, 4.931], [-1.559, 2.5, 5.817], [-1.563, 0.605, 5.814], [-4.65, 2.503, 5.836], [-4.65, 0.6, 5.85], [-1.587, 4.981, 7.577], [-4.63, 4.987, 7.636], [-1.567, 3.088, 7.623], [-4.63, 3.084, 7.66], [-0.04, 0.611, 8.417], [-0.007, 2.496, 8.479], [-3.07, 0.589, 8.603], [-3.075, 2.498, 8.583], [-0.088, 4.962, 10.12], [-0.02, 3.086, 10.278], [-3.074, 4.982, 10.428], [-3.043, 3.074, 10.453], [-4.774, 0.591, 10.959], [-4.671, 2.477, 11.201], [-1.456, 2.574, 11.431], [-1.457, 0.636, 11.457], [-5.69, 0.072, 12.706], [-0.908, 3.438, 13.228], [-3.972, 1.011, 13.39], [-2.141, 0.114, 13.775], [-5.166, 2.668, 13.917], [-0.273, 0.984, 14.494], [-3.339, 3.519, 14.63], [-1.47, 2.655, 15.158], [-4.565, 0.174, 15.254], [-2.688, 1.006, 15.846], [-5.826, 3.482, 15.877], [-0.835, 0.176, 16.513], [-3.93, 2.677, 16.529], [-5.177, 1.007, 17.198], [-2.066, 3.498, 17.183], [-3.293, 0.186, 17.849], [-0.192, 2.669, 17.835], [-1.425, 1.007, 18.495], [-4.532, 3.494, 18.507], [-5.761, 0.182, 19.165], [-2.66, 2.673, 19.151], [-3.891, 1.012, 19.819], [-0.78, 3.495, 19.804], [-2.023, 0.191, 20.471], [-5.118, 2.664, 20.488]]}, "structure_relaxed_in_r2scan": {"lattice_angstrom": [[0.0, 4.974, 0.0], [-6.212, 0.0, 0.0], [1.875, 0.009, 36.997]], "species": ["C", "C", "W", "W", "C", "C", "W", "W", "C", "C", "W", "N", "Al", "Al", "N", "N", "Al", "N", "Al", "Al", "N", "Al", "N", "N", "N", "Al", "Al", "Al", "N", "Al", "N", "Al", "N", "Al", "N", "Al", "N", "Al", "N", "Al", "N", "Al", "N", "Al", "N", "Al", "N", "Al", "N", "Al", "N", "Al", "N", "Al", "N", "Al", "N", "Al", "N", "Al", "N", "Al", "N", "Al", "N", "Al", "N", "Al", "Al", "N", "N", "N", "Al", "N", "Al", "Al", "N", "Al", "N", "N", "Al", "Al", "N", "W", "C", "C", "W", "W", "C", "C", "W", "W", "C", "C", "W", "W", "C", "C", "W", "W", "C", "C", "W", "W", "C", "C", "W", "W"], "cartesian_positions_angstrom": [[-1.964, 0.953, -15.885], [-5.117, 3.454, -15.858], [-3.222, 2.63, -15.282], [-0.11, 0.135, -15.167], [-4.439, 1.023, -14.678], [-1.301, 3.447, -14.493], [-2.653, 0.162, -13.94], [-5.623, 2.574, -13.831], [-3.803, 3.442, -13.402], [-0.664, 0.931, -13.22], [-2.097, 2.546, -12.734], [-0.082, 3.121, -11.406], [-0.088, 0.069, -11.417], [-3.092, 4.97, -11.203], [-2.984, 3.078, -10.946], [-4.718, 0.59, -10.43], [-4.683, 2.497, -10.438], [-1.526, 0.619, -10.276], [-1.443, 2.495, -10.132], [-4.687, 4.987, -8.594], [-4.689, 3.079, -8.586], [-1.544, 4.992, -8.495], [-1.515, 3.107, -8.413], [-3.132, 0.6, -7.654], [-6.198, 0.607, -7.618], [-3.131, 2.504, -7.644], [-6.176, 2.499, -7.583], [0.006, 0.014, -5.826], [0.01, 3.093, -5.808], [-3.114, 0.016, -5.844], [-3.114, 3.087, -5.842], [-1.553, 2.501, -4.931], [-1.553, 0.602, -4.931], [-4.659, 2.501, -4.931], [-4.659, 0.602, -4.931], [-4.659, 0.014, -3.138], [-4.659, 3.089, -3.138], [-1.553, 0.014, -3.138], [-1.553, 3.089, -3.138], [0.0, 2.501, -2.242], [0.0, 0.602, -2.242], [-3.106, 2.501, -2.242], [-3.106, 0.602, -2.242], [-3.106, 0.014, -0.448], [-3.106, 3.089, -0.448], [0.0, 0.014, -0.448], [0.0, 3.089, -0.448], [-4.659, 2.501, 0.448], [-4.659, 0.602, 0.448], [-1.553, 2.501, 0.448], [-1.553, 0.602, 0.448], [-1.553, 0.014, 2.242], [-1.553, 3.089, 2.242], [-4.659, 0.014, 2.242], [-4.659, 3.089, 2.242], [-3.106, 2.501, 3.138], [-3.106, 0.602, 3.138], [0.0, 2.501, 3.138], [0.0, 0.602, 3.138], [0.0, 0.014, 4.931], [0.0, 3.089, 4.931], [-3.106, 0.014, 4.931], [-3.106, 3.089, 4.931], [-1.559, 2.502, 5.826], [-1.563, 0.607, 5.808], [-4.651, 2.504, 5.844], [-4.651, 0.601, 5.842], [-1.59, 4.987, 7.583], [-4.635, 4.992, 7.643], [-1.569, 3.096, 7.618], [-4.635, 3.089, 7.654], [-0.04, 0.622, 8.412], [-0.01, 2.508, 8.495], [-3.077, 0.595, 8.586], [-3.08, 2.503, 8.594], [-0.112, 4.985, 10.132], [-0.03, 3.109, 10.275], [-3.085, 4.987, 10.438], [-3.05, 3.08, 10.43], [-4.784, 0.594, 10.947], [-4.676, 2.487, 11.204], [-1.468, 2.56, 11.417], [-1.474, 0.638, 11.406], [-5.675, 0.066, 12.734], [-0.897, 3.425, 13.22], [-3.97, 0.964, 13.402], [-2.15, 0.094, 13.832], [-5.12, 2.657, 13.94], [-0.261, 0.968, 14.493], [-3.335, 3.518, 14.678], [-1.452, 2.63, 15.167], [-4.551, 0.152, 15.282], [-2.657, 0.976, 15.858], [-5.81, 3.448, 15.885], [-0.82, 0.141, 16.523], [-3.903, 2.64, 16.545], [-5.162, 0.972, 17.2], [-2.035, 3.461, 17.189], [-3.264, 0.147, 17.854], [-0.168, 2.631, 17.837], [-1.392, 0.978, 18.497], [-4.507, 3.465, 18.5], [-5.731, 0.144, 19.16], [-2.634, 2.634, 19.143], [-3.863, 0.974, 19.808], [-0.736, 3.46, 19.797], [-1.995, 0.154, 20.452], [-5.078, 2.628, 20.474]]}}, {"contact_face": "(11-21)", "contact_strains_percent": [-1.4, -2.6], "area_angstrom2": 30.9, "formula": "C18Al36N36W18", "electron_barrier_eV": 2.61, "hole_barrier_eV": 3.0, "interface_energy_J_per_m2": 4.16, "k_mesh": [6, 4, 1], "largest_force_eV_per_angstrom": 0.035, "relaxation_settled": true, "thickest_mixed_layer_angstrom": 0.0, "contact_atoms": 36, "contact_atoms_over_3.6_angstrom_from_the_semiconductors": 24, "structure_from_the_learned_potential": {"lattice_angstrom": [[0.0, 4.974, 0.0], [-6.212, 0.0, 0.0], [-1.866, -2.481, 37.11]], "species": ["C", "C", "W", "W", "C", "C", "W", "W", "C", "C", "W", "Al", "N", "Al", "N", "N", "Al", "N", "Al", "N", "Al", "Al", "N", "N", "N", "Al", "Al", "Al", "N", "Al", "N", "Al", "N", "Al", "N", "Al", "N", "Al", "N", "Al", "N", "Al", "N", "Al", "N", "Al", "N", "Al", "N", "Al", "N", "Al", "N", "Al", "N", "Al", "N", "Al", "N", "Al", "N", "Al", "N", "Al", "N", "Al", "N", "Al", "Al", "N", "N", "N", "Al", "Al", "N", "Al", "N", "Al", "N", "N", "Al", "N", "Al", "W", "C", "C", "W", "W", "C", "C", "W", "W", "C", "C", "W", "W", "C", "C", "W", "W", "C", "C", "W", "W", "C", "C", "W", "W"], "cartesian_positions_angstrom": [[-1.132, 4.765, -15.923], [-4.216, 2.27, -15.904], [-6.09, 3.103, -15.303], [-2.993, 0.618, -15.223], [-4.862, 4.729, -14.682], [-1.814, 2.272, -14.55], [-0.47, 0.605, -13.944], [-3.677, 3.152, -13.839], [-5.512, 2.279, -13.418], [-2.429, 4.81, -13.316], [-1.02, 3.207, -12.766], [-3.024, 4.991, -11.354], [-3.03, 3.049, -11.365], [-0.012, 0.1, -11.138], [-0.101, 3.159, -10.98], [-4.598, 0.611, -10.429], [-4.626, 2.511, -10.419], [-1.585, 0.616, -10.261], [-1.63, 2.471, -10.168], [-4.633, 3.079, -8.591], [-4.635, 4.983, -8.559], [-1.563, 4.976, -8.474], [-1.586, 3.09, -8.444], [-6.191, 0.597, -7.654], [-3.121, 0.599, -7.619], [-6.191, 2.501, -7.635], [-3.135, 2.494, -7.59], [0.007, 0.015, -5.832], [0.007, 3.086, -5.847], [-3.111, 0.012, -5.816], [-3.114, 3.089, -5.82], [-1.553, 2.501, -4.931], [-1.553, 0.602, -4.931], [-4.659, 2.501, -4.931], [-4.659, 0.602, -4.931], [-4.659, 0.014, -3.138], [-4.659, 3.089, -3.138], [-1.553, 0.014, -3.138], [-1.553, 3.089, -3.138], [0.0, 2.501, -2.242], [0.0, 0.602, -2.242], [-3.106, 2.501, -2.242], [-3.106, 0.602, -2.242], [-3.106, 0.014, -0.448], [-3.106, 3.089, -0.448], [0.0, 0.014, -0.448], [0.0, 3.089, -0.448], [-4.659, 2.501, 0.448], [-4.659, 0.602, 0.448], [-1.553, 2.501, 0.448], [-1.553, 0.602, 0.448], [-1.553, 0.014, 2.242], [-1.553, 3.089, 2.242], [-4.659, 0.014, 2.242], [-4.659, 3.089, 2.242], [-3.106, 2.501, 3.138], [-3.106, 0.602, 3.138], [0.0, 2.501, 3.138], [0.0, 0.602, 3.138], [0.0, 0.014, 4.931], [0.0, 3.089, 4.931], [-3.106, 0.014, 4.931], [-3.106, 3.089, 4.931], [-1.56, 2.503, 5.832], [-1.56, 0.6, 5.847], [-4.653, 2.499, 5.816], [-4.651, 0.604, 5.819], [-4.63, 4.982, 7.589], [-1.573, 4.989, 7.635], [-4.644, 3.088, 7.619], [-1.574, 3.086, 7.654], [-6.178, 0.606, 8.445], [-6.201, 2.491, 8.475], [-3.13, 2.498, 8.559], [-3.132, 0.594, 8.589], [-6.134, 4.959, 10.169], [-6.18, 3.104, 10.262], [-3.14, 4.999, 10.417], [-3.167, 3.1, 10.426], [-1.453, 0.673, 10.978], [-1.543, 2.588, 11.136], [-4.735, 0.561, 11.368], [-4.74, 2.505, 11.355], [-0.539, 0.726, 12.766], [-5.331, 2.326, 13.321], [-2.251, 4.772, 13.42], [-4.079, 0.676, 13.839], [-1.078, 3.096, 13.948], [-5.941, 4.766, 14.55], [-2.898, 2.251, 14.683], [-4.764, 3.111, 15.228], [-1.667, 0.623, 15.308], [-3.544, 4.764, 15.902], [-0.415, 2.286, 15.925], [-5.396, 0.618, 16.567], [-2.302, 3.094, 16.582], [-1.058, 4.761, 17.246], [-4.172, 2.272, 17.242], [-2.942, 0.611, 17.908], [-6.042, 3.101, 17.891], [-4.813, 4.763, 18.555], [-1.707, 2.275, 18.555], [-0.469, 0.611, 19.206], [-3.581, 3.101, 19.223], [-2.356, 4.761, 19.865], [-5.453, 2.272, 19.866], [-4.226, 0.618, 20.546], [-1.108, 3.092, 20.533]]}, "structure_relaxed_in_r2scan": {"lattice_angstrom": [[0.0, 4.974, 0.0], [-6.212, 0.0, 0.0], [-1.962, -2.481, 37.087]], "species": ["C", "C", "W", "W", "C", "C", "W", "W", "C", "C", "W", "Al", "N", "Al", "N", "N", "Al", "N", "Al", "N", "Al", "Al", "N", "N", "N", "Al", "Al", "Al", "N", "Al", "N", "Al", "N", "Al", "N", "Al", "N", "Al", "N", "Al", "N", "Al", "N", "Al", "N", "Al", "N", "Al", "N", "Al", "N", "Al", "N", "Al", "N", "Al", "N", "Al", "N", "Al", "N", "Al", "N", "Al", "N", "Al", "N", "Al", "Al", "N", "N", "N", "Al", "Al", "N", "Al", "N", "Al", "N", "N", "Al", "N", "Al", "W", "C", "C", "W", "W", "C", "C", "W", "W", "C", "C", "W", "W", "C", "C", "W", "W", "C", "C", "W", "W", "C", "C", "W", "W"], "cartesian_positions_angstrom": [[-1.087, 4.757, -15.929], [-4.156, 2.257, -15.902], [-6.048, 3.081, -15.324], [-2.947, 0.605, -15.219], [-4.826, 4.69, -14.712], [-1.762, 2.251, -14.556], [-0.405, 0.577, -13.98], [-3.651, 3.122, -13.878], [-5.483, 2.281, -13.412], [-2.373, 4.783, -13.299], [-0.966, 3.184, -12.796], [-3.017, 4.984, -11.358], [-3.05, 3.056, -11.336], [0.008, 0.113, -11.16], [-0.103, 3.174, -10.962], [-4.585, 0.62, -10.406], [-4.631, 2.52, -10.417], [-1.574, 0.625, -10.265], [-1.64, 2.48, -10.186], [-4.637, 3.086, -8.571], [-4.634, 4.989, -8.57], [-1.561, 4.984, -8.494], [-1.587, 3.098, -8.442], [-6.19, 0.602, -7.649], [-3.118, 0.604, -7.615], [-6.196, 2.507, -7.641], [-3.133, 2.498, -7.594], [0.006, 0.017, -5.841], [0.006, 3.089, -5.84], [-3.111, 0.013, -5.824], [-3.114, 3.091, -5.813], [-1.553, 2.501, -4.931], [-1.553, 0.602, -4.931], [-4.659, 2.501, -4.931], [-4.659, 0.602, -4.931], [-4.659, 0.014, -3.138], [-4.659, 3.089, -3.138], [-1.553, 0.014, -3.138], [-1.553, 3.089, -3.138], [0.0, 2.501, -2.242], [0.0, 0.602, -2.242], [-3.106, 2.501, -2.242], [-3.106, 0.602, -2.242], [-3.106, 0.014, -0.448], [-3.106, 3.089, -0.448], [0.0, 0.014, -0.448], [0.0, 3.089, -0.448], [-4.659, 2.501, 0.448], [-4.659, 0.602, 0.448], [-1.553, 2.501, 0.448], [-1.553, 0.602, 0.448], [-1.553, 0.014, 2.242], [-1.553, 3.089, 2.242], [-4.659, 0.014, 2.242], [-4.659, 3.089, 2.242], [-3.106, 2.501, 3.138], [-3.106, 0.602, 3.138], [0.0, 2.501, 3.138], [0.0, 0.602, 3.138], [0.0, 0.014, 4.931], [0.0, 3.089, 4.931], [-3.106, 0.014, 4.931], [-3.106, 3.089, 4.931], [-1.559, 2.504, 5.841], [-1.558, 0.602, 5.84], [-4.654, 2.5, 5.824], [-4.651, 0.605, 5.813], [-4.629, 4.986, 7.594], [-1.567, 4.994, 7.641], [-4.645, 3.092, 7.615], [-1.572, 3.09, 7.649], [-6.176, 0.613, 8.442], [-6.201, 2.498, 8.494], [-3.127, 2.504, 8.57], [-3.125, 0.602, 8.572], [-6.12, 4.968, 10.185], [-6.186, 3.113, 10.266], [-3.128, 5.009, 10.417], [-3.173, 3.108, 10.407], [-1.445, 0.689, 10.963], [-1.555, 2.601, 11.16], [-4.711, 0.57, 11.334], [-4.741, 2.499, 11.358], [-0.572, 0.702, 12.795], [-5.375, 2.3, 13.3], [-2.265, 4.772, 13.413], [-4.096, 0.64, 13.882], [-1.13, 3.068, 13.982], [-5.985, 4.743, 14.556], [-2.92, 2.209, 14.713], [-4.8, 3.097, 15.22], [-1.698, 0.6, 15.326], [-3.59, 4.749, 15.903], [-0.448, 2.276, 15.93], [-5.429, 0.609, 16.571], [-2.348, 3.086, 16.589], [-1.091, 4.756, 17.241], [-4.213, 2.264, 17.239], [-2.988, 0.607, 17.901], [-6.083, 3.094, 17.882], [-4.854, 4.75, 18.544], [-1.748, 2.26, 18.544], [-0.509, 0.608, 19.187], [-3.625, 3.094, 19.206], [-2.406, 4.756, 19.847], [-5.495, 2.264, 19.849], [-4.28, 0.609, 20.517], [-1.148, 3.086, 20.499]]}}], "notes_on_the_results": {"notes": ["the search could add or remove atoms at the chemical potentials given, as if from a reservoir, and the interface energy includes what that gained; had the two crystals been their only source, with pure elements left over, the same cells would give 3.87 J/m², or less if those elements reacted in turn"]}, "run_times": ["structure search with the learned potential PET-MAD, 5 runs (108 to 218 atoms): 387 to 1,235 s each on 16 vCPUs (AMD EPYC, Intel Xeon).", "r²SCAN relaxation in our DFT code, 4 runs (108 atoms): 192 to 416 s each on 16 vCPUs (Intel Xeon).", "r²SCAN single point in our DFT code (108 atoms): 429 s on 16 vCPUs (Intel Xeon).", "r²SCAN single point in our DFT code, 3 runs (108 atoms): 61 to 165 s each on 16 vCPUs (AMD EPYC, Intel Xeon)."]}